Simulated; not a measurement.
{"formula": "SiC", "crystal": "4H-SiC", "space_group": "P6_3mc", "property": "how much a point defect lowers the lattice thermal conductivity", "of": {"defect": "Ca on Si's site", "site": "2a (0, 0, 0)", "charge": -2, "unpaired_electrons": 0, "guest's_distance_from_that_site_in_r²SCAN_Å": 0.05, "masses_amu": {"Ca": 40.1, "Si": 28.1}, "1e20_per_cm3_as_percent_of_the_atoms": 0.1}, "series": ["Defects on Si's site in 4H-SiC, at a charge of −2, as scatterers of heat", "Ca on Si's site in 4H-SiC, at each charge, as a scatterer of heat", "Ca on Si's site in different crystals, at a charge of −2, as a scatterer of heat"], "method": {"programs": "VASP 6.6.1 for the forces, phono3py 4.13 for three-phonon scattering and the Boltzmann equation, FourPhonon 1.3 for four-phonon scattering, and our own scripts for the sum over the three lowest branches, isotope scattering (by Tamura's formula), relaxations, force constants and T-matrix", "steps": ["The defect's spin and starting structure were taken from a separate search of ours in VASP, among several structures. By that search's energies in r²SCAN, set against HSE06's band edges, this is its stable charge for Fermi levels from 1.74 to 3.14 eV above the valence-band top, in a gap of 3.14 eV.", "It was relaxed in r²SCAN in supercells of 72 and 256 sites, and from r²SCAN's structure in HSE06 and in PBEsol in 72, each at that method's own lattice constants, in a uniform background charge. Since one k-point can distort a defect in the small supercell, r²SCAN relaxed it there with 3 symmetric ones, and the force that one alone then leaves was taken out of the other two methods' relaxations. Its distances and stretching constants are given for the large supercell in r²SCAN, and for the small one in the other two.", "In each of those, force constants were calculated for the guest and its first neighbours, and for any far-moved or spin-bearing atoms and their neighbours, by moves of ±0.02 Å, with symmetry used for equivalent atoms. In r²SCAN's small supercell that was done for the nearest 18 atoms, out to about the second neighbours, and every method takes the outer ones' part from there. HSE06 and PBEsol take the change from the small supercell to the large one from r²SCAN. Further out, to about 8 Å, the change in the force constants comes from the defect's strain and the pure crystal's third-order constants.", "Each phonon's rate of scattering is the T-matrix's, which holds to all orders for one defect in an endless crystal (after Mingo and others, 2010). It's averaged over the defect's orientations, multiplied by the concentration, and added to the phonon's other rates. A rate that is given for a frequency is a weighted mean over the phonons within about 12% of it, each scaled to it as the fourth power (or within about 20% and as the square, for the pure crystal's). So near a sharp resonance it can be far from the rate at that very frequency. Mass and bonds interfere, so their separate parts don't add up to the whole. A resonance here is a frequency at which one scattering channel's phase shift rises through an odd multiple of π/2, where that channel scatters as strongly as it can. It may be sharp or very broad, and is counted only if the shift goes on by at least 0.1π before it falls back. The shifts are found with the crystal's spectrum smoothed over about 0.2% of its highest frequency, so a resonance that needs a sharper feature of that spectrum, such as a flat band's edge, isn't counted. In 200 tests on coarser grids of frequencies and wavevectors, 96% gave the same result within 3%. In the others the lowest resonance moved by up to 60%, or was found on only one grid.", "The pure crystal was relaxed in each method, at 0 K and with no thermal expansion. HSE06's was relaxed in r²SCAN with the hybrid's change in the forces and stress added, as found in a supercell of 72 atoms.", "Its harmonic force constants come from moving each atom by ±0.02 Å, in r²SCAN in a supercell of 256 atoms. HSE06's and PBEsol's are those, plus the method's own difference from r²SCAN in 72 atoms. Each supercell has one k-point, away from Γ, and a cutoff of 420 eV. The dipoles' long-range part has VASP's Born charges in PBEsol, and the electronic permittivity in r²SCAN from our DFT code. It's multiplied by 1.02 in HSE06 and 0.92 in PBEsol, as fitted to their distant force constants.", "Its third- and fourth-order constants were fitted to the forces in small, randomly shaken supercells, in r²SCAN and in PBEsol. HSE06 has no fit of its own. It takes r²SCAN's, with the third order multiplied by 1.03, the ratio of the two methods' cubic forces in one shaken supercell.", "The conductivity is the lattice's alone, with three-phonon, four-phonon and natural isotope scattering, and is a mean over directions unless one is named. Relaxation times were summed over a mesh of 3,703 wavevectors, except in the three lowest branches, which our own script summed over 6,000 distinct ones that crowd towards Γ. There the three- and four-phonon rates are interpolated, with the three-phonon ones near Γ calculated on meshes two and four times as fine. For longer waves than were calculated, both are taken to fall as the square of the frequency. What the full solution of the Boltzmann equation adds to the relaxation times' result was taken from a mesh of 1,125 wavevectors, and the tunnelling between branches was added."], "known_error": "This method missed our pass mark against measurements at 300 K. For 11 impurities that give few free carriers, r²SCAN's added thermal resistivity is typically off by a factor of 1.6, either way, where the mark was 1.5. The worst three are off by 2.5 to 3, and the conductivity itself typically by 22%. Of 21 pairs of their samples that differ clearly, 15 are in the right order. A twelfth impurity gave no result. It's much worse for dopants that give free carriers. For five in Si, 3C-SiC and GaN, the measured added resistivity is typically four times r²SCAN's, and can be far more, probably because the carriers' own scattering is left out. So these values aren't those of a crystal with that many free carriers. The change in the force constants is cut off beyond the nearest atoms, in every method alike. Against r²SCAN's own forces for a frozen sound wave, on ten dopants, that put the bonds' part of the scattering off by about 10% in the middle of the acoustic band, and by a typical factor of 1.5 (2.7 at worst) at the lowest frequencies tested, either way. Against published calculations of 12 defects, r²SCAN's added resistivity is within 40% for nine. For three shallow dopants it's about two to four times smaller than theirs, which we haven't explained."}, "results": {"r²SCAN": {"mean_conductivity_at_300_K_without_free_carriers_W_per_m_K": {"pure": 412, "1e17 per cm³": 409, "1e18 per cm³": 390, "1e19 per cm³": 313, "1e20 per cm³": 173, "1e21 per cm³": 63.0}, "defects_per_cm3_that_lower_it_by": {"a tenth": 2.4e+18, "half": 5.9e+19}, "with_1e20_defects_per_cm3": {"fall_at_300_K_percent": 58, "added_thermal_resistivity_at_300_K_m_K_per_kW": 3.4, "conductivity_at_300_K_with_part_of_the_scattering_W_per_m_K": {"the change of mass alone": 355, "the change of the bonds alone": 184}, "other_conductivities_W_per_m_K": {"across c, at 300 K": {"pure": 438, "with_defects": 179}, "along c, at 300 K": {"pure": 360, "with_defects": 162}, "at 200 K": {"pure": 898, "with_defects": 283}, "at 400 K": {"pure": 260, "with_defects": 128}, "at 600 K": {"pure": 150, "with_defects": 87.7}, "with boundaries that limit free paths to 20 nm, at 300 K": {"pure": 32.1, "with_defects": 24.9}, "with boundaries that limit free paths to 100 nm, at 300 K": {"pure": 93.8, "with_defects": 52.1}, "with boundaries that limit free paths to 1000 nm, at 300 K": {"pure": 233, "with_defects": 88.4}}, "below_which_half_of_the_heat_is_carried_by_relaxation_times_at_300_K": {"frequency_THz": {"pure": 5.1}, "free_path_nm": {"pure": 700}}, "mean_scattering_rates_of_phonons_at_300_K_per_ns": {"2 THz": {"by_the_defects": 0.56, "by_their_mass_alone": 0.013, "by_their_bonds_alone": 0.5, "in_the_pure_crystal": 1.9}, "3 THz": {"by_the_defects": 4.3, "by_their_mass_alone": 0.074, "by_their_bonds_alone": 3.1, "in_the_pure_crystal": 6.6}, "4 THz": {"by_the_defects": 42, "by_their_mass_alone": 0.27, "by_their_bonds_alone": 18, "in_the_pure_crystal": 6.6}, "6 THz": {"by_the_defects": 190, "by_their_mass_alone": 2.1, "by_their_bonds_alone": 350, "in_the_pure_crystal": 22}, "8 THz": {"by_the_defects": 100, "by_their_mass_alone": 17, "by_their_bonds_alone": 120, "in_the_pure_crystal": 30}, "12 THz": {"by_the_defects": 84, "by_their_mass_alone": 20, "by_their_bonds_alone": 71, "in_the_pure_crystal": 100}}}, "lowest_resonance": {"frequency_THz": 5.0}, "the_guest's_neighbours": [{"to": "3 C", "distance_Å": 2.23, "stretching_constant_eV_per_Å2": 9.6}, {"to": "1 C", "distance_Å": 2.27, "stretching_constant_eV_per_Å2": 8.4}], "Si's_neighbours_in_the_pure_crystal": [{"to": "4 C", "distance_Å": 1.88, "stretching_constant_eV_per_Å2": 10.2}], "principal_stiffnesses_against_moving_that_atom_alone_eV_per_Å2": {"Ca": [15.1, 17.6, 17.6], "Si in the pure crystal": [25.7, 26.7, 26.7]}}, "HSE06": {"mean_conductivity_at_300_K_without_free_carriers_W_per_m_K": {"pure": 454, "1e17 per cm³": 450, "1e18 per cm³": 425, "1e19 per cm³": 334, "1e20 per cm³": 181, "1e21 per cm³": 64.6}, "defects_per_cm3_that_lower_it_by": {"a tenth": 1.9e+18, "half": 5.1e+19}, "with_1e20_defects_per_cm3": {"fall_at_300_K_percent": 60, "added_thermal_resistivity_at_300_K_m_K_per_kW": 3.3, "conductivity_at_300_K_with_part_of_the_scattering_W_per_m_K": {"the change of mass alone": 389, "the change of the bonds alone": 192}, "other_conductivities_W_per_m_K": {"across c, at 300 K": {"pure": 482, "with_defects": 187}, "along c, at 300 K": {"pure": 396, "with_defects": 169}, "at 200 K": {"pure": 973, "with_defects": 290}, "at 400 K": {"pure": 287, "with_defects": 135}, "at 600 K": {"pure": 165, "with_defects": 92.9}, "with boundaries that limit free paths to 20 nm, at 300 K": {"pure": 33.0, "with_defects": 25.5}, "with boundaries that limit free paths to 100 nm, at 300 K": {"pure": 98.2, "with_defects": 53.9}, "with boundaries that limit free paths to 1000 nm, at 300 K": {"pure": 251, "with_defects": 91.4}}, "below_which_half_of_the_heat_is_carried_by_relaxation_times_at_300_K": {"frequency_THz": {"pure": 5.1}, "free_path_nm": {"pure": 820}}, "mean_scattering_rates_of_phonons_at_300_K_per_ns": {"2 THz": {"by_the_defects": 0.59, "by_their_mass_alone": 0.014, "by_their_bonds_alone": 0.52, "in_the_pure_crystal": 1.8}, "3 THz": {"by_the_defects": 4.5, "by_their_mass_alone": 0.074, "by_their_bonds_alone": 3.3, "in_the_pure_crystal": 6.0}, "4 THz": {"by_the_defects": 49, "by_their_mass_alone": 0.27, "by_their_bonds_alone": 20, "in_the_pure_crystal": 5.9}, "6 THz": {"by_the_defects": 170, "by_their_mass_alone": 2.1, "by_their_bonds_alone": 320, "in_the_pure_crystal": 20}, "8 THz": {"by_the_defects": 100, "by_their_mass_alone": 17, "by_their_bonds_alone": 110, "in_the_pure_crystal": 30}, "12 THz": {"by_the_defects": 84, "by_their_mass_alone": 19, "by_their_bonds_alone": 72, "in_the_pure_crystal": 91}}}, "lowest_resonance": {"frequency_THz": 4.9}, "the_guest's_neighbours": [{"to": "3 C", "distance_Å": 2.2, "stretching_constant_eV_per_Å2": 10.6}, {"to": "1 C", "distance_Å": 2.24, "stretching_constant_eV_per_Å2": 9.2}], "Si's_neighbours_in_the_pure_crystal": [{"to": "4 C", "distance_Å": 1.88, "stretching_constant_eV_per_Å2": 10.7}], "principal_stiffnesses_against_moving_that_atom_alone_eV_per_Å2": {"Ca": [15.2, 17.7, 17.7], "Si in the pure crystal": [26.3, 27.4, 27.4]}}, "PBEsol": {"mean_conductivity_at_300_K_without_free_carriers_W_per_m_K": {"pure": 415, "1e17 per cm³": 411, "1e18 per cm³": 386, "1e19 per cm³": 303, "1e20 per cm³": 165, "1e21 per cm³": 60.1}, "defects_per_cm3_that_lower_it_by": {"a tenth": 1.7e+18, "half": 5e+19}, "with_1e20_defects_per_cm3": {"fall_at_300_K_percent": 60, "added_thermal_resistivity_at_300_K_m_K_per_kW": 3.6, "conductivity_at_300_K_with_part_of_the_scattering_W_per_m_K": {"the change of mass alone": 359, "the change of the bonds alone": 176}, "other_conductivities_W_per_m_K": {"across c, at 300 K": {"pure": 440, "with_defects": 170}, "along c, at 300 K": {"pure": 363, "with_defects": 155}, "at 200 K": {"pure": 888, "with_defects": 265}, "at 400 K": {"pure": 262, "with_defects": 123}, "at 600 K": {"pure": 151, "with_defects": 84.4}, "with boundaries that limit free paths to 20 nm, at 300 K": {"pure": 31.6, "with_defects": 24.5}, "with boundaries that limit free paths to 100 nm, at 300 K": {"pure": 92.0, "with_defects": 51.0}, "with boundaries that limit free paths to 1000 nm, at 300 K": {"pure": 230, "with_defects": 85.7}}, "below_which_half_of_the_heat_is_carried_by_relaxation_times_at_300_K": {"frequency_THz": {"pure": 4.9}, "free_path_nm": {"pure": 850}}, "mean_scattering_rates_of_phonons_at_300_K_per_ns": {"2 THz": {"by_the_defects": 0.7, "by_their_mass_alone": 0.016, "by_their_bonds_alone": 0.61, "in_the_pure_crystal": 2.2}, "3 THz": {"by_the_defects": 5.9, "by_their_mass_alone": 0.087, "by_their_bonds_alone": 4.0, "in_the_pure_crystal": 6.0}, "4 THz": {"by_the_defects": 92, "by_their_mass_alone": 0.32, "by_their_bonds_alone": 29, "in_the_pure_crystal": 5.8}, "6 THz": {"by_the_defects": 120, "by_their_mass_alone": 2.7, "by_their_bonds_alone": 210, "in_the_pure_crystal": 23}, "8 THz": {"by_the_defects": 110, "by_their_mass_alone": 21, "by_their_bonds_alone": 110, "in_the_pure_crystal": 35}, "12 THz": {"by_the_defects": 82, "by_their_mass_alone": 18, "by_their_bonds_alone": 68, "in_the_pure_crystal": 100}}}, "lowest_resonance": {"frequency_THz": 4.7}, "the_guest's_neighbours": [{"to": "3 C", "distance_Å": 2.2, "stretching_constant_eV_per_Å2": 10.0}, {"to": "1 C", "distance_Å": 2.24, "stretching_constant_eV_per_Å2": 8.6}], "Si's_neighbours_in_the_pure_crystal": [{"to": "4 C", "distance_Å": 1.89, "stretching_constant_eV_per_Å2": 10.3}], "principal_stiffnesses_against_moving_that_atom_alone_eV_per_Å2": {"Ca": [14.1, 16.6, 16.6], "Si in the pure crystal": [24.6, 25.6, 25.6]}}}, "agreement": "At 300 K, 1e20 of these defects per cm³ lower the mean conductivity by 58% in r²SCAN, 60% in HSE06 and 60% in PBEsol. So the methods agree closely on the added resistivity, whose largest value is 1.09 times the smallest. Beside that of the Si that it replaces, the guest's mean stiffness is 36% lower in r²SCAN, 38% lower in HSE06 and 38% lower in PBEsol. In every method the change of the bonds alone scatters more than that of mass. The lowest resonance is at 5.0 THz in r²SCAN, 4.9 THz in HSE06 and 4.7 THz in PBEsol.", "structure": {"host": {"cell_in_Å": {"r²SCAN": {"a": 3.076, "c": 10.071}, "HSE06": {"a": 3.069, "c": 10.048}, "PBEsol": {"a": 3.079, "c": 10.08}}, "sites_in_r²SCAN": [["Si", "2a", 0.0, 0.0, 0.0], ["Si", "2b", 0.3333, 0.6667, 0.25], ["C", "2a", 0.0, 0.0, 0.1874], ["C", "2b", 0.3333, 0.6667, 0.4381]], "starting_structure": "a calculated one from the Alexandria database"}, "the_guest's_place_in_r²SCAN_as_fractions_of_the_cell": [0.002, 0.001, 0.995], "nearby_atoms_in_r²SCAN_in_Å_from_the_guest_with_x_along_a_and_y_in_the_plane_of_a_and_b": [["Ca", 0.0, 0.0, 0.0], ["C", 1.83, 1.05, -0.71], ["C", -1.84, 1.05, -0.71], ["C", -0.01, -2.12, -0.71], ["C", -0.01, 0.0, 2.27], ["C", 0.0, 0.0, -3.06], ["Si", 1.58, 0.91, -2.48], ["Si", -1.59, 0.91, -2.48], ["Si", -0.01, -1.84, -2.47], ["Si", -1.58, 2.67, 0.02], ["Si", 3.1, 0.02, 0.02], ["Si", 1.57, 2.67, 0.02], ["Si", 1.52, -2.71, 0.02], ["Si", -3.11, 0.02, 0.02], ["Si", -1.54, -2.71, 0.02], ["Si", 0.0, 1.77, 2.61], ["Si", 1.53, -0.89, 2.61], ["Si", -1.54, -0.89, 2.61]]}, "notes": {"on all the methods": ["These values are for this defect alone, spread at random, with no clusters or precipitates. The higher concentrations may be far more than the crystal can dissolve.", "A charged defect comes with free carriers or with other defects that balance its charge, and their own scattering is left out, as is any heat that carriers conduct. For a shallow dopant, the free carriers can scatter more than the dopant does.", "The charge's pull on the ions is included only within the supercell. In 16 tests in r²SCAN, carrying it on to 11 Å by Coulomb's law typically raised the added resistivity by about 10% (from −4 to +21%), so it's probably a little low here, unless other charges screen that pull. The rates at the lowest frequencies typically rose by half, and at most nearly threefold, while some others fell. In 56 more tests it moved the lowest resonance by over 10% in about a tenth, and at most by a factor of two.", "Spin–orbit coupling is left out.", "In r²SCAN, the added resistivity at 1e20 per cm³ changes by 2.9% without the finest mesh of wavevectors, by relaxation times, and by 3.7% if the second neighbours' own force constants come from the strain alone.", "In the small supercell, one k-point leaves a force of up to 0.21 eV/Å in r²SCAN on the structure that was relaxed with several. So the defect feels its periodic images strongly there, and the other methods' differences from r²SCAN are less sure.", "The pure crystal's own force constants and scattering rates were calculated once beforehand, in 392 core-hours, which the runs below leave out.", "VASP prints its BRMIX warning once in a charged cell's first, rough run, since that starts from neutral atoms' density. That one is harmless."]}, "run_times": ["r²SCAN relaxation in VASP, 2 runs (72 to 256 atoms): 807 to 1,411 s each on 32 vCPUs (AMD EPYC).", "r²SCAN relaxation in VASP (72 atoms): 58 s on 16 vCPUs (Intel Xeon).", "r²SCAN force constants in VASP (72 atoms): 1,073 s on 16 vCPUs (AMD EPYC).", "the change in the force constants, and the supercell's stability, 4 runs: 1 to 2 s each on 4 vCPUs (AMD EPYC, Intel Xeon).", "r²SCAN force constants in VASP, 5 runs (256 atoms): 1,583 to 5,006 s each on 32 vCPUs (AMD EPYC, Intel Xeon).", "the change in the force constants, matched between the supercells, 3 runs: 1 to 2 s each on 4 vCPUs (Intel Xeon).", "the T-matrix, and the Boltzmann equation in phono3py, 3 runs: 254 to 265 s each on 16 vCPUs (Intel Xeon).", "the scattering's phase shifts, for any resonances, 3 runs: 67 to 108 s each on 16 vCPUs (AMD EPYC, Intel Xeon).", "HSE06 relaxation in VASP (72 atoms): 253 s on 16 vCPUs (AMD EPYC).", "HSE06 force constants in VASP (72 atoms): 1,803 s on 16 vCPUs (Intel Xeon).", "PBEsol relaxation in VASP (72 atoms): 79 s on 16 vCPUs (AMD EPYC).", "PBEsol force constants in VASP (72 atoms): 273 s on 16 vCPUs (AMD EPYC)."]}